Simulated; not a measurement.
{"formula": "CdCoPu2O8", "space_group": "Cmmm", "property": "effective masses", "method": {"name": "r²SCAN+U without spin–orbit coupling or phonons, as the bare bands' conductivity masses, averaged over each edge's carriers at 300 K", "program": "The DFT code and BoltzTraP2 26.3.1"}, "notes": ["A carrier's mass is the harmonic mean over directions.", "The distance to the next band is the least at one k-point, among the states within 0.1 eV of the edge.", "The moments are held in their order, which a real crystal may have lost at 300 K. Another order, even of nearly the same energy, can halve or double a heavy mass.", "Values are capped at 50 mₑ. A heavier mass is only rough, and the interpolation's noise can make it far too light.", "These masses can depend strongly on the U, and with the same U two codes differed by a quarter in one of our tests. Real carriers in such a crystal may hop as small polarons, which are left out.", "In reality an actinide's 5f bands are much changed by spin–orbit coupling and by correlation, which are left out, so the figures for any edge that is made of them are only a rough guide.", "The remaining notes are on the crystal's structure and ground state.", "A partly filled 5f shell has several states in r²SCAN, and a calculation can end in one that is up to 0.1 eV per atom above the lowest, with another gap and another ranking of the magnetic orders.", "r²SCAN puts the filled 5f levels of plutonium too high and the empty ones too low, so the real gap may be much wider than r²SCAN's, as it was by 1.5 to 2 eV in our tests of three dioxides.", "r²SCAN+U can choose the wrong magnetic order, or give one to a crystal that really has none."], "caution": "Some of these results are doubtful; see the notes after them.", "structure": {"cell": {"a": 6.615, "b": 6.766, "c": 6.971}, "sites": [["Cd", "2a", 0, 0, 0], ["Co", "2d", 0, 0, 0.5], ["Pu", "4l", 0, 0.5, 0.2551], ["O", "4i", 0, 0.3161, 0], ["O", "4j", 0, 0.3016, 0.5], ["O", "8o", 0.2122, 0, 0.2659]], "relaxed_in": "r²SCAN+U (U = 2.3 eV on Co)", "starting_structure": "a calculated one from the Alexandria database"}, "values": {"electron_mass_mₑ": 3.5, "electron_masses_by_direction_mₑ": {"along c": 1.2, "along b": 16, "along a": "over 50"}, "electron_density_of_states_mass_mₑ": 7.8, "effective_density_of_conduction_states_at_300_K_per_cm3": 5.5e+20, "distance_to_the_next_conduction_band_of_its_spin_eV": 0.07, "hole_mass_mₑ": 5.8, "hole_masses_by_direction_mₑ": {"along c": 2.3, "along b": 12, "along a": "over 50"}, "hole_density_of_states_mass_mₑ": 10, "effective_density_of_valence_states_at_300_K_per_cm3": 8e+20, "distance_to_the_next_valence_band_of_its_spin_eV": 0.23}, "ground_state": {"method": "r²SCAN+U", "program": "dft", "energy_above_hull_meV_per_atom": 46, "magnetic_order": "antiferromagnetic"}, "notes_on_the_results": {"notes": ["Electrons: 1.25 mₑ along c, 16.5 along b and 190 along a, with a harmonic mean of 3.46. Their density-of-states mass, with all bands and valleys, is 7.79 mₑ. At the edge's own wavevector, the next band of its spin lies 0.14 eV higher. Among the states within 0.1 eV of the edge, that vertical distance falls to about 0.07 eV.", "Holes: 2.30 mₑ along c, 11.8 along b and 640 along a, with a harmonic mean of 5.76. Their density-of-states mass, with all bands and valleys, is 10.1 mₑ. At the edge's own wavevector, the next band of its spin lies 0.23 eV lower. Among the states within 0.1 eV of the edge, that vertical distance is no smaller.", "The gap of these bands, 0.60 eV, is well under HSE06's, 2.09, so their edges may be other states than the real ones, or have other shapes.", "The magnetic cell is twice as large as the crystal's primitive cell. That folds the bands, so the next band can be the same one, brought from another wavevector.", "The remaining notes are on the crystal's structure and ground state.", "The ground state's moments on plutonium are the spins alone, without the orbital moments that spin–orbit coupling brings. The real moments on plutonium, and their order, may be quite different, or they may vanish.", "In its magnetic order, a distortion strains the crystal by up to 0.7% and shifts atoms by up to 0.06 Å, which is averaged out in the structure that is given."], "on_the_method": {"known_error": "We have no test on magnets or on bands as narrow as its electrons' and holes', whose masses depend strongly on the functional and the U, and whose real carriers often hop as small polarons."}}, "run_times": {"this_property": ["r²SCAN+U single point with band energies, 6 runs (24 atoms, 128 k-points, spin-polarised): from 51 s (bands at 1 k-point) to 9.0 min (bands at 320 k-points) on 16 vCPUs (Intel Xeon), summing to 29 min.", "BoltzTraP2, band interpolation and Boltzmann transport (24 atoms, 8 bands, 559 irreducible k-points): 6 s on 4 vCPUs (AMD EPYC).", "Together these used 7.7 vCPU-hours."]}}